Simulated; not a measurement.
{"formula": "C21H15NO8", "space_group": "P1", "property": "spin–orbit splittings at the band edges", "method": {"name": "r²SCAN with spin–orbit coupling", "program": "dft", "known_error": "In our tests on 11 semiconductors with no atom heavier than tellurium, r²SCAN's split-off energies were typically 5% under the measured ones (in Carrier and Wei, arXiv:cond-mat/0403409), while its gaps are usually too narrow, and its spin splittings have had only one test against measurement (Sakano et al., arXiv:1205.3005)."}, "notes": ["The bands, and so the gap, were made self-consistent with spin–orbit coupling, with no atom moved.", "Coordinates of k are in the reciprocal axes of the conventional cell.", "The remaining notes are on the crystal's structure and ground state.", "In a crystal of molecules, the gap in r²SCAN+rVV10 was typically 35 to 45% narrower than by G₀W₀ in our tests."], "structure": {"cell": {"a": 6.656, "b": 6.994, "c": 9.662, "alpha": 87.09, "beta": 71.1, "gamma": 87.93}, "sites": [["C", "1a", 0, 0, 0], ["C", "1a", 0.0073, 0.0813, 0.3799], ["C", "1a", 0.064, 0.9926, 0.1338], ["C", "1a", 0.0991, 0.4896, 0.718], ["C", "1a", 0.1011, 0.4843, 0.5724], ["C", "1a", 0.1753, 0.9631, 0.3914], ["C", "1a", 0.2042, 0.9544, 0.5407], ["C", "1a", 0.2334, 0.8768, 0.1428], ["C", "1a", 0.27, 0.3979, 0.7646], ["C", "1a", 0.2811, 0.4171, 0.9062], ["C", "1a", 0.2948, 0.8603, 0.268], ["C", "1a", 0.425, 0.2802, 0.6714], ["C", "1a", 0.4334, 0.3181, 0.9501], ["C", "1a", 0.4861, 0.7304, 0.2528], ["C", "1a", 0.572, 0.1819, 0.7212], ["C", "1a", 0.7584, 0.6571, 0.7782], ["C", "1a", 0.7728, 0.2372, 0.2518], ["C", "1a", 0.7604, 0.6477, 0.6346], ["C", "1a", 0.9254, 0.5784, 0.8197], ["C", "1a", 0.9504, 0.0994, 0.254], ["C", "1a", 0.9331, 0.5621, 0.5315], ["H", "1a", 0.104, 0.9715, 0.7886], ["H", "1a", 0.1699, 0.5064, 0.9845], ["H", "1a", 0.2343, 0.4195, 0.4899], ["H", "1a", 0.3222, 0.7951, 0.0498], ["H", "1a", 0.4318, 0.2587, 0.5602], ["H", "1a", 0.449, 0.3285, 0.0575], ["H", "1a", 0.4953, 0.8196, 0.4429], ["H", "1a", 0.6259, 0.7243, 0.8595], ["H", "1a", 0.6897, 0.0831, 0.6568], ["H", "1a", 0.6862, 0.1294, 0.8949], ["H", "1a", 0.6281, 0.7069, 0.6038], ["H", "1a", 0.7169, 0.4815, 0.1665], ["H", "1a", 0.9166, 0.584, 0.933], ["H", "1a", 0.9218, 0.1638, 0.4733], ["H", "1a", 0.9353, 0.5572, 0.4189], ["O", "1a", 0.0554, 0.016, 0.6463], ["O", "1a", 0.1495, 0.9497, 0.8814], ["O", "1a", 0.3762, 0.8881, 0.5561], ["O", "1a", 0.5433, 0.6221, 0.148], ["O", "1a", 0.5892, 0.735, 0.3438], ["O", "1a", 0.5897, 0.2124, 0.328], ["O", "1a", 0.8181, 0.0494, 0.0065], ["O", "1a", 0.8412, 0.3897, 0.1658], ["N", "1a", 0.5733, 0.202, 0.858]], "relaxed_in": "r²SCAN+rVV10", "starting_structure": "a measured one from the Crystallography Open Database"}, "values": {"r²SCAN_gap_without_the_coupling_eV": 2.94, "r²SCAN_gap_with_the_coupling_eV": 2.94, "valence_top_at": "zone-boundary point k = (0, 0.5, 0.5)", "conduction_bottom_at": "zone-boundary point k = (0.5, 0.5, 0.5)", "valence_spin_splitting_meV": 0, "valence_spin_splitting_coefficient_α_eV_Å": "under 0.05", "conduction_spin_splitting_meV": 0, "conduction_spin_splitting_coefficient_α_eV_Å": "under 0.05"}, "ground_state": {"method": "r²SCAN+rVV10", "program": "dft", "energy_above_hull_meV_per_atom": 198, "magnetic_order": "none"}, "notes_on_the_results": {"notes": ["Without the coupling, neither edge is a threefold level that lies clear of the other bands, so no split-off energy is given.", "Spins at the valence edge: the band's two branches lie within 1 meV of each other. Near the zone-boundary point k = (0, 0.5, 0.5) they have no splitting that is linear in k, or one with a coefficient under 0.05 eV Å.", "Spins at the conduction edge: the band's two branches lie within 1 meV of each other. Near the zone-boundary point k = (0.5, 0.5, 0.5) they have no splitting that is linear in k, or one with a coefficient under 0.05 eV Å.", "The remaining notes are on the crystal's structure and ground state.", "Its volume ends 7% smaller than in the measured structure from which it began. The calculation leaves out thermal and zero-point expansion."]}, "run_times": {"this_property": ["r²SCAN single point, 2 runs (45 atoms): 7 s (24 k-points) and 29 s (112 k-points) on 16 vCPUs (AMD EPYC).", "r²SCAN single point with band energies, 2 runs (45 atoms, 24 k-points): 23 s (bands at 75 k-points) and 30 s (bands at 105 k-points) on 16 vCPUs (AMD EPYC).", "r²SCAN+SOC single point with band energies (45 atoms, 24 k-points, with a search for the band edges over many further k-points): 69 s on 16 vCPUs (AMD EPYC).", "Together these used 42 vCPU-minutes."]}}